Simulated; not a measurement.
{"reaction": "ZnCl(iPr-amd) → ZnCl + iPr-amd", "what": "Loss of iPr-amd from chloro(N,N'-diisopropylacetamidinato)zinc as a radical, in the gas", "ligands": {"iPr-amd": "N,N'-diisopropylacetamidinato"}, "about": "Each species is calculated as one uncharged molecule in vacuum, in its lowest form found, whatever its form in a real solid, liquid or vapour. Molecules are chosen to fill series, and some have never been made.", "series": ["Loss of X from ZnClX as a radical, in the gas", "Loss of iPr-amd from Zn(iPr-amd)Z as a radical, in the gas"], "method": {"program": "The DFT code, in Gaussian basis sets, with all electrons and scalar relativity (X2C).", "structures": "Shapes, conformers and spins were searched with the learned potential OrbMol-v2. The lowest few of each spin were then relaxed in PBE0-D3(BJ), which also gave the harmonic vibrations. That used x2c-TZVPPall on C and H, and the energies' basis on other atoms.", "energies": "Single points on those structures, each with a search for lower electronic states, in x2c-TZVPPall (quadruple zeta from K on) with added diffuse functions, and with no counterpoise correction. Open shells are unrestricted, and so is a singlet where that lowers it. Each species has the spin that is lowest in ωB97M-V, which is the main method. ωB97M(2) is a double hybrid.", "CCSD(T)": "On restricted Hartree–Fock orbitals, in x2c-TZVPPall, plus MP2's change on going to x2c-QZVPPall with added diffuse functions. Hf to Hg instead have cc-pwCVTZ-PP and cc-pwCVQZ-PP, with core potentials. The valence is correlated, with any shells just under it, and the rest is frozen. It isn't extrapolated to a complete basis.", "thermal_terms": "An ideal gas at 1 bar, of rigid rotors with PBE0-D3(BJ)'s unscaled harmonic vibrations. The entropy of modes under about 100 cm⁻¹ is damped by Grimme's formula. Only one conformer counts, so entropies and free energies of floppy molecules are rough. All the methods share these terms, and the spin–orbit shift.", "charges_and_bond_orders": "Intrinsic charges and spin populations come from the DFT code's own form of intrinsic atomic orbitals, and bond orders are Wiberg–Mayer indices in similar orbitals.", "spin_orbit_coupling": "Only degenerate radicals' first-order lowering is counted, from their PBE0 orbitals, or for a free atom from the DFT code's built-in PBE atom."}, "check_against_measurements": "This reaction counts as unchecked, as the check had too few cases like it. On 36 measured main-group bond enthalpies (nearly all to H, halogens or alkyls, and none of them to Ga or In), ωB97M-V is off by a mean of 10 kJ/mol (3.1%), and passes the marks that were set beforehand.", "check_of_the_search": "Of 139 random reactions that were searched again, with 2.5 times the effort and other random starts, 0 of 263 species and 2 of 32 saddles came out over 4 kJ/mol lower. The largest fall in a barrier was 41 kJ/mol (13%). The reaction enthalpies moved by a mean of 0.1 kJ/mol (0.04%). That leaves out 1 whose repeat hadn't ended.", "doubts": ["Some of these results are doubtful; see the notes after them."], "products_less_reactants": {"enthalpy_at_298_K_kJ_per_mol": {"ωB97M-V": 367.7, "PBE0-D3(BJ)": 354.5, "r²SCAN-D4": 348.9, "ωB97M(2)": 379.7, "CCSD(T)": 397.8}, "agreement": "The 5 values agree on its sign. They span 49 kJ/mol, or 13% of ωB97M-V's.", "its_parts_kJ_per_mol": {"ωB97M-V electronic energy": 376.5, "spin–orbit shift": 0.0, "PBE0-D3(BJ) zero-point energy": -9.0, "heating to 298 K": 0.1}, "PBE0-D3(BJ)_entropy_at_298_K_J_per_mol_K": 179, "ωB97M-V_Gibbs_energy_at_1_bar_kJ_per_mol": {"298 K": 314, "500 K": 276, "700 K": 237}, "D3(BJ)_dispersion's_part_of_PBE0's_value_kJ_per_mol": 13.6}, "the_broken_bond_in_PBE0-D3(BJ)": {"ligand": "iPr-amd", "binds": "by 2 of its 2 possible donor atoms", "distances_Å": {"Zn–N": [1.991, 1.997]}, "sum_of_those_bonds'_orders": 0.54, "ligand's_intrinsic_charge_e": -0.65, "ligand's_Bader_charge_e": -0.52, "electronic_energy_to_part_the_unrelaxed_fragments_kJ_per_mol": 396, "their_relaxation_afterwards_kJ_per_mol": {"the rest": -1, "the ligand": -33}}, "ceilings_on_the_rate": {"method": "A rough ceiling, as no path was searched: the equilibrium constant, times the rate at which the two products would rejoin if every collision of hard spheres 5 Å across did so, and at most kT/h. A barrier to rejoining, a change of spin or the need to line up makes the real rate lower, perhaps by powers of ten. It's the forward rate alone, in the high-pressure limit, so a small molecule at a reactor's pressure can be far slower, and a surface far faster. The rates aren't checked against measurements, and an error of 10 kJ/mol changes one 8-fold at 300 °C. The methods share their entropies, whose error can be tenfold too, and isn't in the spread.", "200 °C": {"log10_of_the_rate_per_s": {"ωB97M-V": -21.3, "PBE0-D3(BJ)": -19.9, "r²SCAN-D4": -19.2, "ωB97M(2)": -22.6, "CCSD(T)": -24.6}, "spread_across_methods_in_powers_of_ten": 5.4, "in_ωB97M-V": {"set_by": "the products' parting", "ΔH_kJ_per_mol": 366, "log10_of_the_prefactor_of_exp(−ΔH/RT)_per_s": 19.1}}, "300 °C": {"log10_of_the_rate_per_s": {"ωB97M-V": -14.2, "PBE0-D3(BJ)": -13.0, "r²SCAN-D4": -12.5, "ωB97M(2)": -15.3, "CCSD(T)": -16.9}, "spread_across_methods_in_powers_of_ten": 4.5, "in_ωB97M-V": {"set_by": "the products' parting", "ΔH_kJ_per_mol": 366, "log10_of_the_prefactor_of_exp(−ΔH/RT)_per_s": 19.1}}, "400 °C": {"log10_of_the_rate_per_s": {"ωB97M-V": -9.2, "PBE0-D3(BJ)": -8.2, "r²SCAN-D4": -7.7, "ωB97M(2)": -10.1, "CCSD(T)": -11.5}, "spread_across_methods_in_powers_of_ten": 3.8, "in_ωB97M-V": {"set_by": "the products' parting", "ΔH_kJ_per_mol": 365, "log10_of_the_prefactor_of_exp(−ΔH/RT)_per_s": 19.1}}}, "species": [{"species": "ZnCl(iPr-amd)", "name": "chloro(N,N'-diisopropylacetamidinato)zinc", "formula": "C8H17ClN2Zn", "spin": "singlet", "starts_relaxed": {"by the learned potential": 32, "by DFT, until clearly higher": 2}, "in_PBE0-D3(BJ)": {"bonds_to_the_centre": [{"ligand": "Cl", "count": 1, "distances_Å": {"Zn–Cl": 2.109}, "bond_order": 0.46, "relaxed_force_constant_N_per_m": 228, "ligand's_intrinsic_charge_e": -0.71}, {"ligand": "iPr-amd", "count": 1, "binds": "by 2 of its 2 possible donor atoms", "distances_Å": {"Zn–N": [1.991, 1.997]}, "sum_of_those_bonds'_orders": 0.54, "ligand's_intrinsic_charge_e": -0.65}], "angles_degrees": {"Cl–Zn–N": [146, 147], "N–Zn–N": [67]}, "centre's_charge_e": {"intrinsic": 1.36, "Bader": 1.15}, "dipole_moment_D": 5.52, "highest_filled_level_eV": -6.18, "orbital_gap_eV": 5.71, "zero_point_energy_kJ_per_mol": 644.0, "entropy_at_298_K_J_per_mol_K": 533, "strongest_harmonic_infrared_bands_[cm⁻¹,km/mol]": [[1362, 116], [1460, 119], [1551, 103], [1567, 656], [3123, 158]], "atoms_Å": "Zn 0.000 0.000 0.000; Cl -1.081 1.811 -0.008; C 3.624 -0.684 -1.664; C 2.240 -1.172 -2.074; C 1.670 -0.318 -3.193; N 1.321 -1.148 -0.963; C 1.241 -2.056 -0.002; C 2.011 -3.336 0.023; N 0.398 -1.701 0.956; C 0.012 -2.532 2.070; C -0.235 -1.652 3.283; C -1.223 -3.361 1.736; H 4.044 -1.307 -0.872; H 4.313 -0.699 -2.512; H 3.564 0.341 -1.290; H 2.333 -2.198 -2.454; H 0.692 -0.688 -3.503; H 1.549 0.715 -2.856; H 2.332 -0.317 -4.060; H 2.724 -3.321 0.850; H 1.340 -4.180 0.187; H 2.559 -3.497 -0.901; H 0.833 -3.219 2.314; H -1.035 -0.937 3.072; H -0.533 -2.249 4.147; H 0.661 -1.088 3.543; H -1.511 -3.995 2.577; H -2.062 -2.701 1.502; H -1.048 -4.000 0.869"}}, {"species": "ZnCl", "name": "zinc monochloride", "formula": "ClZn", "spin": "doublet", "⟨S²⟩_in_ωB97M-V": 0.753, "starts_relaxed": {"by the learned potential": 8, "by DFT, until clearly higher": 1}, "in_PBE0-D3(BJ)": {"bonds_to_the_centre": [{"ligand": "Cl", "count": 1, "distances_Å": {"Zn–Cl": 2.141}, "bond_order": 0.5, "relaxed_force_constant_N_per_m": 191, "ligand's_intrinsic_charge_e": -0.76}], "centre's_charge_e": {"intrinsic": 0.76, "Bader": 0.58}, "centre's_intrinsic_spin_population": 0.76, "dipole_moment_D": 2.68, "highest_filled_level_eV": -6.67, "orbital_gap_eV": 3.07, "zero_point_energy_kJ_per_mol": 2.2, "entropy_at_298_K_J_per_mol_K": 244, "strongest_harmonic_infrared_bands_[cm⁻¹,km/mol]": [[376, 42]], "atoms_Å": "Zn 0.000 0.000 0.000; Cl 0.016 0.738 2.009"}}, {"species": "iPr-amd", "name": "the neutral radical of the N,N'-diisopropylacetamidinato ligand", "formula": "C8H17N2", "smiles": "CC([N]C(C)C)=NC(C)C", "spin": "doublet", "⟨S²⟩_in_ωB97M-V": 0.785}], "notes_on_the_results": {"doubts": ["ωB97M-V's reaction energy is 30 kJ/mol below CCSD(T)'s 407 (both electronic), so the main value is unsure."]}, "run_times": ["search over shapes, conformers and spins, with the learned potential OrbMol-v2, 3 runs (2 to 29 atoms): 15 to 131 s each on 4 vCPUs (AMD EPYC).", "PBE0-D3(BJ) relaxations and vibrations, in the DFT code (29 atoms): 432 s on 16 vCPUs (AMD EPYC).", "single points in four functionals, with PBE0's charges and bond orders, in the DFT code (29 atoms): 198 s on 16 vCPUs (AMD EPYC).", "PBE0-D3(BJ) relaxations and vibrations, in the DFT code (2 atoms): 14 s on 4 vCPUs (AMD EPYC).", "single points in four functionals, with PBE0's charges and bond orders, in the DFT code (2 atoms): 10 s on 4 vCPUs (AMD EPYC).", "PBE0-D3(BJ) relaxations and vibrations, in the DFT code (27 atoms): 157 s on 8 vCPUs (AMD EPYC).", "single points in four functionals, with PBE0's charges and bond orders, in the DFT code (27 atoms): 99 s on 8 vCPUs (AMD EPYC).", "CCSD(T) in a triple-zeta basis, and MP2 in a quadruple-zeta one, in the DFT code, 2 runs (27 to 29 atoms): 42 to 72 s each on one H200.", "CCSD(T) in a triple-zeta basis, and MP2 in a quadruple-zeta one, in the DFT code (2 atoms): 9 s on 4 vCPUs (AMD EPYC).", "PBE0-D3(BJ) single points of the two unrelaxed fragments, in the DFT code (27 atoms): 16 s on 8 vCPUs (AMD EPYC)."]}